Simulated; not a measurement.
{"formula": "ScAuSi", "space_group": "P-6m2", "property": "phonon-limited electrical resistivity", "method": {"name": "An attempt at harmonic phonons and their coupling to the electrons by linear response in PBEsol, with spin–orbit coupling, and then at the Boltzmann equation, whose result our own script scales to the converged plasma energy", "program": "dft"}, "notes": ["The second relaxation has no spin–orbit coupling.", "It's in PBEsol since the DFT code's linear response in r²SCAN doesn't take spin–orbit coupling."], "caution": "Some of these results are doubtful; see the notes after them.", "values": {"resistivity_300K_microohm_cm": null}, "structure": {"cell": {"a": 4.222, "c": 6.87}, "sites": [["Sc", "1a", 0, 0, 0], ["Sc", "1b", 0, 0, 0.5], ["Au", "2h", "1/3", "2/3", 0.2146], ["Si", "2i", "2/3", "1/3", 0.296]], "relaxed_in": "r²SCAN", "starting_structure": "a measured one from the Crystallography Open Database"}, "ground_state": {"method": "r²SCAN", "program": "dft", "energy_above_hull_meV_per_atom": 0, "magnetic_order": "none"}, "notes_on_the_results": {"notes": ["No value is given. Its Fermi surface has features that are too fine for the mesh. There were 2 runs, in which the phonons' mesh, the k-points and the Fermi surface's mesh stood for supercells of the following widths. At 13, 38 and 101 Å, the Fermi surface wasn't well resolved, and λ was 0.70. At 13, 38 and 152 Å, the Fermi surface wasn't well resolved, and λ was 0.73. No larger mesh was tried, by our limits on a calculation's memory and time.", "The run for the linear response has 2.7 times as many states at the Fermi level as the ground state's, so its coupling could be that of another state. Relaxed again, its volume is 2.4% smaller. The run's numbers follow all the same. They may be far off.", "The DFT code relaxed the crystal again in PBEsol, where its volume is 2.4% smaller. Linear response gave its harmonic phonons and their coupling to the electrons, with spin–orbit coupling, on a mesh that stands for a supercell 13 Å wide. The electrons' smearing of 0.4 eV, with which the phonons were calculated, can hide a weak charge-density wave. For the sums over the Fermi surface, the phonons and their coupling were interpolated onto a much denser mesh.", "By the Boltzmann equation, phonons give a perfect crystal 54.8 μΩ cm at 300 K, as the inverse of its mean conductivity. It is 42.8 in the plane of a and b, and 125 along c.", "Carriers, in PBEsol: a plasma energy of 1.64 eV, 0.32 states per eV per atom at the Fermi level, and a root mean square speed of 0.24 × 10⁶ m/s. The plasma energy is a root mean square over directions. It is 1.77 in the plane of a and b, and 1.36 along c.", "Scattering: λ = 0.73, and λ_tr = 0.48 with each collision counted by how much it turns the current. Half of λ_tr comes from phonons under 11.7 meV. The lifetime, by Drude's formula, is 33.0 fs.", "In μΩ cm, the resistivity is 1207 λ_tr over the square of the plasma energy in eV, times 0.96 for how fully 300 K excites the phonons, and times 0.27 for the rest: the current favours the states that scatter least, and the bands change within kT of the Fermi level. With only the temperature and the phonons' excitation changed, as in Ziman's formula, it rises by 0.361% per K at 300 K, and falls to 9.3 μΩ cm at 77 K, where that formula errs high. Half of the resistivity at 77 K comes from phonons under 10.8 meV.", "The mean free path, weighted by the current, is 34.4 nm. A square wire 8 nm wide along the best of three directions at right angles would have 174 μΩ cm, if its walls scatter every electron diffusely. Wires in other directions may differ: in our two tests on cubic metals, they gave up to 7% more in NiAl, and about twice as much in ReO₃.", "By Drude's formula, the resistivity is scaled from the plasma energy on the Fermi surface's mesh to the converged one. The mean free path isn't scaled, and its change with the mesh isn't given. With an eighth of the points on the mesh for the Fermi surface, the resistivity comes out 5% higher, and changes by up to 6% along single directions, and the wire's differs by 4%. That is usually mostly the coarser mesh's own error, and no error bar. The density of states on the mesh for the Fermi surface is 53% above the converged one, so λ is probably about as much too high. The figure that is given for the states at the Fermi level is the converged one, and not the mesh's. These numbers are from the run at 13, 38 and 152 Å. At q = (0.5, 0, 0) and q = (0.5, 0, 0.5) in the reciprocal axes of the cell that is given, where a distortion would double the primitive cell, the phonons are merely interpolated, so an instability there could be missed.", "The remaining notes are on the crystal's structure and ground state.", "Spin–orbit coupling takes the ground state's density of states at the Fermi level from 0.12 to 0.15 per eV per atom."], "on_the_method": {"known_error": "In our tests on 16 heavy metals it gave 0.6 to 1.3 times the measured resistivities, and typically 0.85 times. Those runs had passed the checks that this one failed."}}, "run_times": {"this_property": ["PBEsol single point, 2 runs (6 atoms): 7 s (144 k-points) and 13 s (1,152 k-points) on 4 vCPUs (AMD EPYC).", "PBEsol relaxation (6 atoms, 486 k-points, 6 steps): 17 s on 4 vCPUs (AMD EPYC).", "PBEsol+SOC DFPT electron–phonon coupling with its ground state, Boltzmann resistivity and Eliashberg equations, 2 runs (6 atoms, 486 k-points, 18-point q-mesh): 71 min (9,216-point fine k- and q-mesh) and 90 min (31,104-point fine k- and q-mesh) on 60 vCPUs (Intel Xeon).", "Together these used 161 vCPU-hours."]}}